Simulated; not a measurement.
{"formula": "LaMgZn17", "space_group": "R3m", "property": "plasma frequency and Fermi velocity", "method": {"name": "r²SCAN", "program": "The DFT code and BoltzTraP2 26.3.1", "known_error": "In our tests on 28 metals, its plasma frequencies missed the measured ones by 13% in the median and were mostly too high, most of all in the magnets Fe and FeSn, at 1.7 and 2.6 times the measured."}, "notes": ["BoltzTraP2 interpolated the bands from 552 irreducible k-points. The sums over the Fermi surface are at 300 K, without spin–orbit coupling. The plasma frequency is Drude's, unscreened. All electrons are taken to have one mean free path λ, which isn't calculated. Correlations that make electrons heavier are left out."], "structure": {"cell": {"a": 8.912, "c": 13.109}, "sites": [["La", "3a", 0, 0, -0.0003], ["Mg", "3a", 0, 0, 0.2951], ["Zn", "3a", 0, 0, 0.5566], ["Zn", "3a", 0, 0, 0.7572], ["Zn", "9b", 0.1665, 0.8335, 0.1473], ["Zn", "9b", 0.1702, 0.8298, 0.4981], ["Zn", "9b", 0.1708, 0.8292, 0.8396], ["Zn", "18c", 0.0393, 0.3663, 0.3281]], "relaxed_in": "r²SCAN", "starting_structure": "a calculated one from the Alexandria database"}, "values": {"plasma_frequency_eV": 3.92, "rms_fermi_velocity_1e5_m_per_s": 6.58, "resistivity_times_mean_free_path_1e-16_ohm_m2": 22.3, "lowest_plasma_frequency_eV": 3.63, "highest_plasma_frequency_eV": 4.06, "resistivity_times_mean_free_path_along_best_axis_1e-16_ohm_m2": 20.9, "resistivity_times_mean_free_path_along_worst_axis_1e-16_ohm_m2": 25.8}, "ground_state": {"method": "r²SCAN", "program": "dft", "energy_above_hull_meV_per_atom": 58, "magnetic_order": "none"}, "notes_on_the_results": {"notes": ["The plasma frequency is 4.06 eV in the ab plane and 3.63 along c, with a root mean square of 3.92. On their own k-mesh, these sums have 0.22 states per eV and atom at the Fermi level.", "The resistivity times λ is 20.9 × 10⁻¹⁶ Ω m² in the ab plane and 25.8 along c, with a harmonic mean of 22.3."]}, "run_times": {"this_property": ["r²SCAN single point with band energies, 7 runs (19 atoms, 175 k-points): from 10 s (bands at 44 k-points) to 3.7 min (bands at 552 k-points) on 16 vCPUs, summing to 12 min.", "BoltzTraP2, band interpolation and Boltzmann transport, 4 runs (19 atoms, 6 bands): from 4 s (44 irreducible k-points) to 9 s (552 irreducible k-points) on 4 vCPUs (AMD EPYC), summing to 22 s.", "Together these used 3.2 vCPU-hours."]}}